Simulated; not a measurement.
{"formula": "ScMgCu2", "space_group": "Fm-3m", "property": "plasma frequency and Fermi velocity", "method": {"name": "r²SCAN", "program": "Our DFT code and BoltzTraP2 26.3.1", "known_error": "In our tests on 28 metals, its plasma frequencies missed the measured ones by 13% in the median and were mostly too high, most of all in the magnets Fe and FeSn, at 1.7 and 2.6 times the measured."}, "notes": ["BoltzTraP2 interpolated the bands from 120 irreducible k-points. The sums over the Fermi surface are at 300 K, without spin–orbit coupling. The plasma frequency is Drude's, unscreened. All electrons are taken to have one mean free path λ, which isn't calculated. Correlations that make electrons heavier are left out."], "structure": {"cell": {"a": 6.348}, "sites": [["Sc", "4a", 0, 0, 0], ["Mg", "4b", 0.5, 0.5, 0.5], ["Cu", "8c", 0.25, 0.25, 0.25]], "relaxed_in": "r²SCAN", "starting_structure": "a calculated one from the Open Quantum Materials Database"}, "values": {"plasma_frequency_eV": 5.87, "rms_fermi_velocity_1e5_m_per_s": 6.03, "resistivity_times_mean_free_path_1e-16_ohm_m2": 9.07}, "ground_state": {"method": "r²SCAN", "program": "our DFT code", "energy_above_hull_meV_per_atom": 10, "magnetic_order": "none"}, "repeats": [{"of": "a sum over the Fermi surface", "report": ["Fermi surface at 300 K, on the structure that our DFT code relaxed, by BoltzTraP2 on VASP's bands in r²SCAN without spin–orbit coupling.", "The plasma frequency is 5.86 eV in all directions. The root-mean-square velocity is 6.00 × 10⁵ m/s. On its own k-mesh and at 300 K, this sum has 0.58 states per eV and atom at the Fermi level.", "With one mean free path for all electrons, the resistivity times that path is 9.07 × 10⁻¹⁶ Ω m² in all directions.", "Each run chooses its own uniform k-mesh, which here has 3,375 points, so part of any difference from another run may be the mesh's."], "run_times": {"this_calculation": ["BoltzTraP2, band interpolation and Boltzmann transport, 2 runs (4 atoms, 4 bands): 11 s (120 irreducible k-points) and 13 s (56 irreducible k-points) on 4 vCPUs (Intel Xeon)."]}}], "notes_on_the_results": {"notes": ["On their own k-mesh, these sums have 0.58 states per eV and atom at the Fermi level."]}, "run_times": {"this_property": ["Our DFT code, r²SCAN single point with band energies, 3 runs (4 atoms, 9×9×9 k-mesh): from 6 s (bands at 56 k-points) to 10 s (bands at 320 k-points) on 4 vCPUs (AMD EPYC), summing to 24 s.", "BoltzTraP2, band interpolation and Boltzmann transport, 2 runs (4 atoms, 4 bands): 10 s (56 irreducible k-points) and 12 s (120 irreducible k-points) on 4 vCPUs (Intel Xeon).", "Together these used 3.1 vCPU-minutes."]}}